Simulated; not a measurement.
{"step": "SiH2I2* → SiH2I* + I*", "covered_by": "Br*, 12 in the cell, or 7.9 a nm²", "face": "TaSi₂(10-12)", "about": "Part of a network of reactions for the thermal atomic layer deposition of TaSi2 on itself. The slab was cut from the crystal at rev-vdW-DF2's lattice (a = 4.800, c = 6.586 Å), and is 7.6 Å thick, with its lowest 52% of atoms held and Si outermost. In rev-vdW-DF2 it had the lowest surface energy of 24 endings of 6 low-index faces that aren't polar, each in its smallest cell, at chemical potentials midway between those of the film's equilibria with its two neighbouring solids. In rev-vdW-DF2's tests of this slab with Cl, CO and an adatom, a finer k-mesh than the energies' moved an energy of adsorption by up to 0.009 eV (0.6%), a wider cell (where the site was the same) by 0.01 eV (0.7%), and more held layers by 0.06 eV (3.8%), where the percentages are of those energies' mean size.", "method": "Plane-wave PAW DFT in our DFT code. rev-vdW-DF2 made the structures and vibrations, from starts that learned potentials proposed, and r²SCAN+rVV10, optB88-vdW and RPBE are single points on those structures. optB88-vdW is close kin to rev-vdW-DF2, so their agreement shows little. RPBE has no dispersion, so it binds large fragments too weakly, to the slab and to each other. A star marks what is adsorbed. Energies are electronic, with no zero-point energy unless they say so. PET-MAD ran with D3 dispersion. The slab is Ta27Si60, with its lowest 45 atoms held, in a cell of 1.53 nm² by 25 Å, with a dipole correction. Its k-mesh is 2×2 shifted for structures and 3×3 shifted for energies, which are extrapolated from a Gaussian smearing of 0.2 eV. Each energy had a search for lower electronic states. rev-vdW-DF2's also tested for a magnet, and the other methods have spin only where it found one. In a bond or a structure the slab's atoms are marked (s) and the layer's (l), and z is from the slab's highest atom under the layer alone. Atoms count as bonded within 1.22 times the sum of their covalent radii plus 0.1 Å, and hollows of different stacking aren't told apart. Wavenumbers are with the slab held still, so by the reduced mass the stretch of a bond to one of its atoms is too low, by up to about half where that atom is much the lighter. The layer is held still too, so the stretch of a heavy atom's bond to one of its light atoms can be several times too low. The layer's copies are spectators, and whatever the equation names is added to them. Every structure has that same count, which stay whole on the slab but are arranged anew, and its energy is taken against the layer alone, as its own search arranged it, which needn't be the lowest way. What is added can squeeze the spectators into the rest of a small cell, which can cost more than on a wide face at this coverage. Only a metal atom that is added, bare or in a complex, may bond to spectators, and not if one of its ligands is their like. Any other bond to one counts as another species, and so as another step. Whether such a layer would form, or last at a process's temperature, isn't tested here. Each reactant and product is at its lowest found, in a cell of its own with the whole layer. But SiH2I2* was sought by landing the free molecule, so a lower form may lie behind a barrier. A path may pass through such a form, and the values still count from the given one.", "the_layer_alone_in_rev-vdW-DF2": {"copies_by_their_bonds": {"Br to 1 Si and 1 Ta": 6, "Br to 1 Si": 5, "Br to 1 Ta": 1}, "it_rebuilds_the_face": "It moves atoms of the slab by up to about 1.4 Å."}, "search": "The learned potential PET-MAD began 18 scans and 40 guesses with the bonds half made, tried tops in 80 further arrangements of the spectators, and refined the lowest. DFT tried 2 of its lowest paths, and a lower one may exist. Moves between sites, of the spectators too, are taken to be faster than the step.", "known_errors": ["Against 15 barriers of small molecules on Ru, Rh, Ir and NiAl, derived from measurements (three are those of functionals that match molecular beams, one of them RPBE), the mean absolute error was 0.41 eV (46% of the mean size) in rev-vdW-DF2, 0.50 (55%) in r²SCAN+rVV10, 0.35 (39%) in optB88-vdW and 0.16 (18%) in RPBE. On average rev-vdW-DF2 put the 7 from the gas 0.56 eV (77%) too low, the 5 splittings on the surface 0.29 eV (31%) too low and the 3 recombinations 0.28 eV (22%) too high. In rev-vdW-DF2, 29 differences between them of over 0.2 eV (0.87 on average) were 58% off, and 86% had the right sign. So rev-vdW-DF2 missed our pass mark (0.2 eV and 25%, with differences under 50% off and 85% right in sign). RPBE met it. Trends between faces are barely tested. No measured case had a halogen, a precursor or a large ligand, or was on Mo or a silicide.", "That check is of clean faces. Among spectators only two values were checked, water's binding among O on Ru and CO's barrier to burning among O on Rh (with 0.44 of a layer, against the measured 0.5), and the mean absolute error was 0.18 eV (20% of the mean size) in rev-vdW-DF2, 0.33 (37%) in r²SCAN+rVV10, 0.18 (21%) in optB88-vdW and 0.27 (30%) in RPBE. These are too few for a pass.", "A lower arrangement may exist. A fragment that is no step's reactant has seldom had such a start.", "Of 161 random states and tops on covered faces, a search twice as long from another seed found one lower by over 0.1 eV for 29 (18%), by 1.12 eV at most, and only a higher one for 25. It found one for 1 of the 2 that had none.", "In 14 random cases with no spin in the narrower cells, VASP's r²SCAN+rVV10 gave the saddles' heights over their two ends within 0.008 eV of this program's on average (1.0% of their mean size), and 0.04 eV at worst."], "outcome": "On the lowest proposed path DFT couldn't converge this step's saddle, so the barrier is only an estimate, which may be too high or too low. The top is no stationary point: DFT relaxed it with its reacting coordinates held where PET-MAD's path was highest, and with springs on any other bond within the adsorbate that was about to part. ", "top_above_the_reactants_eV": {"clean": {"rev-vdW-DF2": 0.14, "r²SCAN+rVV10": 0.1, "optB88-vdW": 0.31, "RPBE": -0.01}}, "top_above_the_free_molecule_eV": {"clean": {"rev-vdW-DF2": -1.02, "r²SCAN+rVV10": -1.05, "optB88-vdW": -0.83, "RPBE": 0.05}}, "top_above_the_products_eV": {"clean": {"rev-vdW-DF2": 1.07, "r²SCAN+rVV10": 1.13, "optB88-vdW": 1.21, "RPBE": 0.8}}, "reaction_energy_eV": {"covered": {"rev-vdW-DF2": 0.67, "r²SCAN+rVV10": 0.67, "optB88-vdW": 0.69, "RPBE": 1.84, "range": "1.17 eV, 121% of their mean size (0.02 eV without RPBE)", "signs": "agree"}, "clean": {"rev-vdW-DF2": -0.92, "r²SCAN+rVV10": -1.03, "optB88-vdW": -0.91, "RPBE": -0.8}}, "in_rev-vdW-DF2": {"apart": {"SiH2I2*": "it lies clear of the slab", "I*": "I to 1 Si and 1 Ta", "SiH2I*": "Si to 1 Si"}, "at_the_top": {"bonds_to_the_slab_Å": {"Si2–Si(s)": [2.32], "Si2–Ta(s)": [2.62, 2.69], "H3–Ta(s)": [1.95], "H4–Ta(s)": [1.91], "I5–Si(s)": [2.59]}, "own_bonds_Å": {"I1–Si2": 2.44, "Si2–H3": 1.69, "Si2–H4": 1.67}, "bader_charge_e": -0.56, "bader_charges_e": {"I1": -0.38, "Si2": 1.22, "H3": -0.51, "H4": -0.54, "I5": -0.36}, "work_function_eV": {"the_layer_alone": 5.26, "with_it": 5.08}, "wavenumbers_cm-1": "105i 34 46 56 77 114 125 189 388 433 463 894 1058 1306 1434", "to_the_nearest_spectators_Å": ["H3–Br(l) 3.37", "I5–Br(l) 3.43", "I1–Br(l) 3.78"], "structure_Å": "I1 0.00 0.00 3.23; Si2 -0.65 -0.34 0.91; H3 -1.01 -1.98 0.73; H4 -1.53 1.01 0.45; I5 -3.71 -0.38 2.01; Ta(s) -1.26 0.72 -1.41; Ta(s) 0.08 -2.23 -0.87; Si(s) 1.17 0.11 -0.46; Si(s) -3.67 -0.37 -0.58; Br(l) -2.39 -4.95 1.50; Br(l) -5.18 -3.34 1.08; Br(l) 1.80 2.46 0.99"}}, "notes": ["SiH2I2* is bound differently on the clean face (I to 1 Si and 1 Ta; Si to 1 Si; I to 1 Ta), so the two faces' values are of unlike states.", "In RPBE the reactant lies above the free molecule at this structure, so barriers and rates from that state mean little there."], "doubts": ["Some of these results are doubtful; see the notes after them."], "notes_on_the_results": {"doubts": ["SiH2I2*, with the layer, moves an atom of the slab by about 1.35 Å, so it doesn't simply lie on the face as that was cut.", "In rev-vdW-DF2 2 of 5 starts of SiH2I2* didn't stay as they were. The lowest of those became SiHI2* + H*, 1.49 eV above the given state, which may be short-lived.", "On PET-MAD 31 of 112 starts of SiH2I2* broke up, so it may split where it reaches the slab, as most of those starts put it in a ready hole in the layer. Its state is only the lowest that stayed whole.", "In rev-vdW-DF2 3 of 5 starts of SiH2I2* on the clean face didn't stay as they were. The lowest of those became SiHI* + H* + I*, 0.74 eV below the given state, which may be short-lived.", "On PET-MAD 26 of 112 starts of SiH2I2* on the clean face broke up, so it may split as it lands. Its state is only the lowest that stayed whole.", "In rev-vdW-DF2 1 of 5 starts of I* didn't stay as they were. The lowest of those moved an atom of the surface by 2.0 Å, 0.18 eV above the given state.", "I* on the clean face moves an atom of the slab by 1.39 Å, so it doesn't simply lie on the face as that was cut.", "SiH2I*, with the layer, moves an atom of the slab by about 1.95 Å, so it doesn't simply lie on the face as that was cut.", "In rev-vdW-DF2 1 of 4 starts of SiH2I* didn't stay as they were. The lowest of those moved an atom of the surface by 2.0 Å, 0.00 eV below the given state, which may be short-lived.", "The top, with the layer, moves an atom of the slab by about 1.74 Å, so it doesn't simply lie on the face as that was cut."]}, "run_times": ["a search for a fragment's layers with the learned potential PET-MAD (109 atoms): 3,110 s on 16 vCPUs (AMD EPYC).", "anneals by molecular dynamics, and relaxations with a learned potential, and not DFT (99 atoms): 97 s on one shared H100.", "relaxations with a learned potential, and not DFT (99 atoms): 2 s on one shared H100.", "rev-vdW-DF2 relaxation of a slab in our DFT code, 5 runs (99 atoms): 123 to 364 s each on 16 vCPUs (AMD EPYC, Intel Xeon).", "rev-vdW-DF2 single point on a slab in our DFT code, with a search for lower electronic states, 3 runs (99 to 104 atoms): 60 to 465 s each on 16 vCPUs (AMD EPYC, Intel Xeon).", "a search for a fragment's poses with the learned potential PET-MAD (92 atoms): 1,098 s on 16 vCPUs (AMD EPYC).", "a search for a step's saddles with the learned potential PET-MAD, 2 runs (92 to 104 atoms): 1,123 to 1,275 s each on 16 vCPUs (AMD EPYC).", "a search for a fragment's poses among spectators with the learned potential PET-MAD (104 atoms): 1,473 s on 16 vCPUs (AMD EPYC).", "rev-vdW-DF2 search for a saddle and its ends in our DFT code, with the learned potential PET-MAD choosing the steps (104 atoms): 1,063 s on 16 vCPUs (AMD EPYC).", "r²SCAN+rVV10 single point on a slab in our DFT code, with a search for lower electronic states, 2 runs (99 to 104 atoms): 281 to 460 s each on 16 vCPUs (AMD EPYC, Intel Xeon).", "optB88-vdW single point on a slab in our DFT code, with a search for lower electronic states, 2 runs (99 to 104 atoms): 75 to 100 s each on 16 vCPUs (AMD EPYC).", "RPBE single point on a slab in our DFT code, with a search for lower electronic states, 2 runs (99 to 104 atoms): 75 to 86 s each on 16 vCPUs (AMD EPYC, Intel Xeon).", "rev-vdW-DF2 force constants of an adsorbate by finite differences in our DFT code (104 atoms): 663 s on 16 vCPUs (AMD EPYC)."]}